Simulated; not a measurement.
{"formula": "CrFe2Ir9", "space_group": "P4/mmm", "property": "orbital make-up of the electronic states", "method": {"name": "r²SCAN, with Löwdin's projections of the states", "program": "our DFT code", "known_error": "In our tests on 61 crystals, our DFT code and VASP agreed within 0.05 eV on a centre and 1 point on a share nine times in ten, but another choice of orbitals often changes a share by 10 to 60% of itself, and typically moves a centre by 0.1 eV, or by 0.3 for an early metal's d and 0.7 for a metal's p."}, "notes": ["Our DFT code projects the states on free atoms' orbitals, made orthogonal by Löwdin's method, and our own script averages over energy, so counts and shares are approximate.", "A shell's centre is the mean energy of the middle 80% of its filled states, over all its element's atoms, and its marks are the means around their 10% and 90% points. Its count includes its share of the bonds, so a formally empty shell has one too.", "Energies are from the Fermi level, and states are counted down to −12 eV, or −17 for Cr 3d. A shell may have gaps between its marks, so its centre is a mean and needn't be a level. Weight in a distant band can pull a mark far out, and the centre too.", "Densities of states are of both spins, and are converged to about 5%, except beside narrow peaks and in dips. Those at the Fermi level are averaged over about 0.1 eV, so beside a steep edge they take in its tail.", "The rest of the states lies in shells that aren't named, such as most elements' outer s, or in no orbital, as between the atoms. Most metals' empty p shells aren't projected on, so their neighbours' counts and shares take in part of that weight.", "These states are calculated without spin–orbit coupling, which would split Ir 5d.", "The remaining notes are on the crystal's structure and ground state.", "r²SCAN puts the magnetic metals Cr, Fe and Co too low in energy beside many of their compounds, so one that has been made can seem unstable, most of all where that element is among its competing phases.", "r²SCAN can give a metal moments that are too large, or that the real one lacks, and can choose the wrong order."], "values": {"filled_shells": {"Cr 3d": {"electrons_per_atom": 5.0, "centre_eV": -2.54, "lower_mark_eV": -5.8, "upper_mark_eV": -0.6}, "Fe 3d": {"electrons_per_atom": 6.5, "centre_eV": -3.6, "lower_mark_eV": -5.9, "upper_mark_eV": -1.1}, "Ir 5d": {"electrons_per_atom": 7.9, "centre_eV": -3.61, "lower_mark_eV": -6.4, "upper_mark_eV": -0.8}}, "states_at_the_fermi_level_per_eV_per_atom": 0.85, "mean_states_per_eV_per_atom_in_ranges_from_the_fermi_level": {"−1.5 to 0 eV": 1.06, "−0.3 to 0 eV": 0.85, "0 to 0.3 eV": 0.81, "0 to 1.5 eV": 0.9}, "shares_at_the_fermi_level_percent": {"Ir 5d": 69, "Fe 3d": 13, "Cr 3d": 8, "the rest": 10}, "states_at_the_fermi_level_per_eV_per_atom_of_its_element": {"Cr 3d": 0.83, "Fe 3d": 0.64, "Ir 5d": 0.79}}, "structure": {"cell": {"a": 3.81, "c": 11.398}, "sites": [["Cr", "1a", 0, 0, 0], ["Fe", "2g", 0, 0, 0.3372], ["Ir", "1c", 0.5, 0.5, 0], ["Ir", "2e", 0, 0.5, 0.5], ["Ir", "2h", 0.5, 0.5, 0.3323], ["Ir", "4i", 0, 0.5, 0.1649]], "relaxed_in": "r²SCAN", "starting_structure": "a calculated one from the Alexandria database"}, "ground_state": {"method": "r²SCAN", "program": "our DFT code", "energy_above_hull_meV_per_atom": 24, "magnetic_order": "antiferromagnetic"}, "notes_on_the_results": {"notes": ["Within 1.5 eV of the Fermi level the density of states, per eV and atom and averaged over about 0.1 eV, is highest (1.35) at the upper end of that range. Within 1.5 eV of the Fermi level it is lowest (0.76) at +0.90 eV."]}, "run_times": {"this_property": ["Our DFT code, r²SCAN single point with density of states (24 atoms, 243 k-points, 867-point k-mesh for the density of states, spin-polarised): 92 s on 16 vCPUs (AMD EPYC)."]}}